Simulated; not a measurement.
{"formula": "C8H7CdFO6", "space_group": "P-1", "property": "effective masses", "method": {"name": "r²SCAN+rVV10 without spin–orbit coupling or phonons, as the bare bands' conductivity masses, averaged over each edge's carriers at 300 K", "program": "The DFT code and BoltzTraP2 26.3.1"}, "notes": ["A carrier's mass is the harmonic mean over directions.", "The distance to the next band is the least at one k-point, among the states within 0.1 eV of the edge.", "A density-of-states mass gives the effective density of states at 300 K, and can lie under the conductivity mass where a band isn't parabolic.", "Values are capped at 50 mₑ. A heavier mass is only rough, and the interpolation's noise can make it far too light.", "Coordinates of k are in the reciprocal axes of the conventional cell.", "The remaining notes are on the crystal's structure and ground state.", "The gap in r²SCAN+rVV10 is typically 20 to 30% too narrow, by our tests."], "caution": "Some of these results are doubtful; see the notes after them.", "values": {"electron_mass_mₑ": 6.1, "electron_masses_by_direction_mₑ": {"at 15° from [1−1−1]": 2.8, "at 20° from [11−1]": 11, "at 23° from [111]": 25}, "electron_mass_within_layers_mₑ": 5.5, "electron_density_of_states_mass_mₑ": 7.5, "effective_density_of_conduction_states_at_300_K_per_cm3": 5.2e+20, "conduction_bottom_at": "Γ", "distance_to_the_next_conduction_band_eV": 0.12, "hole_mass_mₑ": 30, "hole_masses_by_direction_mₑ": {"at 16° from c": 14, "at 18° from a": 50, "at 14° from the normal to the ac plane": "over 50"}, "hole_mass_within_layers_mₑ": "over 50", "hole_density_of_states_mass_mₑ": 15, "effective_density_of_valence_states_at_300_K_per_cm3": 1.5e+21, "valence_top_at": "zone-boundary point k = (0.5, −0.5, 0.5)", "distance_to_the_next_valence_band_eV": 0.16}, "structure": {"cell": {"a": 6.788, "b": 7.224, "c": 10.756, "alpha": 103.43, "beta": 94.27, "gamma": 115.89}, "sites": [["Cd", "2i", 0.2407, 0.1957, 0.4473], ["H", "2i", 0.0242, 0.7642, 0.3223], ["H", "2i", 0.1126, 0.3477, 0.2482], ["H", "2i", 0.1713, 0.6873, 0.0691], ["H", "2i", 0.2024, 0.4858, 0.8573], ["H", "2i", 0.2188, 0.0581, 0.1008], ["H", "2i", 0.2698, 0.8425, 0.299], ["H", "2i", 0.3583, 0.5192, 0.306], ["C", "2i", 0.2004, 0.7578, 0.9895], ["C", "2i", 0.2161, 0.6442, 0.8706], ["C", "2i", 0.2272, 0.9648, 0.0086], ["C", "2i", 0.2584, 0.7362, 0.7684], ["C", "2i", 0.2702, 0.0537, 0.9065], ["C", "2i", 0.2857, 0.9453, 0.7859], ["C", "2i", 0.2908, 0.616, 0.6448], ["C", "2i", 0.3221, 0.0534, 0.6799], ["O", "2i", 0.1568, 0.9831, 0.5878], ["O", "2i", 0.1432, 0.8747, 0.2945], ["O", "2i", 0.2025, 0.4128, 0.6194], ["O", "2i", 0.2554, 0.3647, 0.2863], ["O", "2i", 0.4053, 0.721, 0.5754], ["O", "2i", 0.5077, 0.2105, 0.6902], ["F", "2i", 0.2974, 0.2546, 0.9249]], "relaxed_in": "r²SCAN+rVV10", "starting_structure": "a measured one from the Crystallography Open Database"}, "ground_state": {"method": "r²SCAN+rVV10", "program": "dft", "energy_above_hull_meV_per_atom": 173, "magnetic_order": "none"}, "notes_on_the_results": {"notes": ["Holes, whose edge lies at the zone-boundary point k = (0.5, −0.5, 0.5): 14.2 mₑ at 16° from c, 49.6 at 18° from a and 97 at 14° from the normal to the ac plane, with a harmonic mean of 29.7. Within the layers the mass runs from 39.5 mₑ along [1−10] to 75 at 5° from [110], with a harmonic mean of 52, or 44.1 with the heavier counted as 50. Their density-of-states mass, with all bands and valleys, is 15.0 mₑ. At the edge's own wavevector, the next band lies 0.27 eV lower. Among the states within 0.1 eV of the edge, that vertical distance falls to about 0.16 eV."], "on_the_method": {"known_error": "We have no test on bands as narrow as its electrons' and holes', whose masses depend strongly on the functional, and whose real carriers often hop as small polarons."}}, "run_times": {"this_property": ["r²SCAN+rVV10 single point with band energies, 5 runs (46 atoms, 24 k-points): from 16 s (bands at 1 k-point) to 51 s (bands at 320 k-points) on 16 vCPUs (AMD EPYC), summing to 2.8 min.", "BoltzTraP2, band interpolation and Boltzmann transport (46 atoms, 7 bands, 342 irreducible k-points): 5 s on 4 vCPUs (AMD EPYC).", "Together these used 45 vCPU-minutes."]}}